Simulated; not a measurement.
{"formula": "Ca3ZnO4", "space_group": "P4/mmm", "property": "electronic permittivity and Born charges", "method": {"name": "HSE06 perturbation theory, with the ions held, on the structure from r²SCAN", "program": "dft", "known_error": "In our tests of HSE06 on 19 crystals without moments, the electronic permittivity was typically 2% from the measured one, and at worst 35% too low."}, "notes": ["The indices and the reflectance, at normal incidence, hold well below the gap and above the vibrations, and the polarisability is by Clausius and Mossotti's relation. A single permittivity is a mean over directions, and the single index and the reflectance follow from the mean electronic permittivity. The principal indices are listed lowest first, and the birefringence is their spread.", "Tensors have x along a and y in the plane of a and b, and a Born tensor is that of the atom at its site's listed position, with a row for each direction of the field. An element's sites are numbered in the structure's order.", "The remaining notes are on the crystal's structure and ground state.", "The gap in r²SCAN is typically 20 to 30% too narrow, by our tests."], "caution": "Some of these results are doubtful; see the notes after them.", "structure": {"cell": {"a": 3.335, "c": 9.232}, "sites": [["Ca", "1a", 0, 0, 0], ["Ca", "2h", 0.5, 0.5, 0.263], ["Zn", "1b", 0, 0, 0.5], ["O", "1c", 0.5, 0.5, 0], ["O", "1d", 0.5, 0.5, 0.5], ["O", "2g", 0, 0, 0.2666]], "relaxed_in": "r²SCAN", "starting_structure": "a calculated one from the Alexandria database"}, "values": {"electronic_permittivity": 3.68, "refractive_index": 1.92, "principal_refractive_indices": [1.912, 1.92, 1.92], "birefringence": 0.008, "reflectance_below_the_gap": 0.099, "electronic_polarisability_Å3_per_formula_unit": 11.6, "electronic_permittivity_tensor": [[3.69, 0, 0], [0, 3.69, 0], [0, 0, 3.66]], "born_charges_e": [{"site": "Ca1", "mean": 2.4, "tensor": [[2.34, 0, 0], [0, 2.34, 0], [0, 0, 2.52]]}, {"site": "Ca2", "mean": 2.29, "tensor": [[2.27, 0, 0], [0, 2.27, 0], [0, 0, 2.33]]}, {"site": "Zn", "mean": 2.41, "tensor": [[2.49, 0, 0], [0, 2.49, 0], [0, 0, 2.25]]}, {"site": "O1", "mean": -2.38, "tensor": [[-2.37, 0, 0], [0, -2.37, 0], [0, 0, -2.42]]}, {"site": "O2", "mean": -2.44, "tensor": [[-2.52, 0, 0], [0, -2.52, 0], [0, 0, -2.29]]}, {"site": "O3", "mean": -2.28, "tensor": [[-2.24, 0, 0], [0, -2.24, 0], [0, 0, -2.36]]}]}, "ground_state": {"method": "r²SCAN", "program": "dft", "energy_above_hull_meV_per_atom": 84, "magnetic_order": "none"}, "notes_on_the_results": {"notes": ["The structure's stability wasn't tested in HSE06. In r²SCAN a vibration at Γ is imaginary, at 170i cm⁻¹."]}, "run_times": {"this_property": ["HSE06 single point (8 atoms, 32 k-points): 8 s on 16 vCPUs (AMD EPYC).", "HSE06 DFPT permittivity and Born charges with their ground state (8 atoms, 32 k-points, 128-point k-mesh for the field's response in a reduced basis, 400-point k-mesh for the sum of the electric susceptibility, 32-point k-mesh for the exact exchange in that response): 8.2 min on 16 vCPUs (AMD EPYC).", "Together these used 2.2 vCPU-hours."]}}